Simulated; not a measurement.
{"formula": "BaSbO3", "space_group": "C2/m", "property": "band gap under pressure", "method": {"name": "r²SCAN, from cells of slightly less and more volume with the shape and atoms relaxed, at 0 K", "program": "dft", "known_error": "In our tests of r²SCAN on nine mostly stiff crystals without moments, the gap's dE/d ln V was on average 1.0 eV from the measured one and its dE/dP 7 meV per GPa, though a soft crystal's error per GPa can be many times that."}, "notes": ["The slopes leave out spin–orbit coupling, which can change them."], "caution": "Some of these results are doubtful; see the notes after them.", "structure": {"cell": {"a": 10.383, "b": 5.991, "c": 6.014, "beta": 125.34}, "sites": [["Ba", "4i", 0.2497, 0, 0.749], ["Sb", "2a", 0, 0, 0], ["Sb", "2d", 0, 0.5, 0.5], ["O", "4i", 0.264, 0, 0.2296], ["O", "8j", 0.0176, 0.2631, 0.2822]], "relaxed_in": "r²SCAN", "starting_structure": "a calculated one from the Open Quantum Materials Database"}, "values": {"gap_slope_with_pressure_meV_per_GPa": -2.4, "gap_slope_with_log_volume_eV": 0.32, "least_direct_gap_slope_with_log_volume_eV": 0.0, "hydrostatic_bulk_modulus_GPa": 136}, "ground_state": {"method": "r²SCAN", "program": "dft", "energy_above_hull_meV_per_atom": 69, "band_gap_eV": 1.04, "band_gap_with_spin_orbit_eV": 1.01, "magnetic_order": "none"}, "notes_on_the_results": {"notes": ["With 2% less and more volume (steps of 0.02 in ln V), and the shape and atoms relaxed, the pressure changes by +2.86 and −2.60 GPa, which is a bulk modulus of 136 GPa. Each 1% of volume changes a by 0.34%, b by 0.35% and c by 0.30%, and the angles too.", "The r²SCAN gap changes by −10 meV when squeezed and by +3 meV when stretched, so dE/d ln V is 0.32 eV and dE/dP is −2.4 meV per GPa. The two sides differ, so that slope is rough.", "The least direct gap changes by −1 meV when squeezed and by −1 meV when stretched, so its dE/d ln V is 0.00 eV and its dE/dP is 0.0 meV per GPa. The two sides differ, so that slope is rough.", "Its elastic constants didn't settle whether the structure is mechanically stable, and these results are for it with its symmetry kept.", "A slope of under 1 eV in the volume is within the method's error, so even its sign is unsure.", "The remaining notes are on the crystal's structure and ground state.", "At its size, the gap in r²SCAN is typically 20 to 40% too narrow, by our tests, and can be under half the real one."]}, "run_times": {"this_property": ["r²SCAN relaxation in a fixed cell, 7 runs (10 atoms, 280 k-points): from 10 s (1 step) to 73 s (5 steps) on 16 vCPUs, summing to 3.5 min.", "r²SCAN single point with band energies, 3 runs (10 atoms, 4×4×4 k-mesh, bands at 75 k-points): 10 s each on 4 vCPUs (AMD EPYC), summing to 30 s.", "Together these used 59 vCPU-minutes."]}}